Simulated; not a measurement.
{"material": "amorphous AlPO₄ on 4H-SiC", "family": "amorphous insulators on GaN and silicon carbide", "design": {"channel": "4H-SiC", "host": "P", "guest": "Al", "share": 0.5, "nitrogen": 0}, "what": "one periodic stack of amorphous AlPO₄ and 4H-SiC(0001), with two interfaces", "formula": "Al18C120H24O84P18Si120", "method": "Quenched from the melt with the learned potential PET-MAD, and partly relaxed in r²SCAN with the channel's inner planes held. The barriers use this stack's line-up, HSE06 edges for the channel, and dielectric-dependent PBE0 edges for the vibrating glass. The channel is two mirrored halves, whose backs are capped with hydrogen and face each other across a gap.", "check_against_measurements": {"summary": "Barriers for holes were compared with 18 photoemission values from three groups, mostly of simple oxides on GaN. A change of insulator within one group's values was 0.63 eV off, against 1.03 eV for predicting no change, but among the metal oxides alone it was hardly better than predicting no change. Barriers for electrons failed the same check (1.6 eV off, no better than no change), and oxynitrides, the interface's own dipole and the other properties are unchecked.", "properties": {"barrier for holes": {"bar": "missed, with an error in a change of 0.63 eV, where 0.5 was allowed and predicting no change gives 1.03", "least_change_taken_as_resolved": "0.65 eV"}}, "failed": {"barrier for electrons": "an error in a change of 1.63 eV, against a bar of 0.50 and 1.60 for predicting no change"}}, "known_limit": "Against 12 measured cases on GaN and SiC, ten of this method's conduction edges were within about 0.8 eV, as often high as low. MgO's was about 3 eV too low, and that of an oxide of Al and Ti 1.5 eV too high. So a change in the barrier for electrons between insulators was no better than predicting none.", "caveats": ["By our own rule, a cell is partly crystallised if its cations' strongest Bragg peak is over half a perfect crystal's. Glassy ones have 0.15 to 0.4 of it, and some lie between.", "The hybrid's gaps of these glasses can miss those of real films by about 2 eV either way. Silica's is 9.9 eV against a measured 8.9 (Afanas'ev and Stesmans, 2000), and MgO's barriers on GaN are 2.3 eV for holes and 0.1 for electrons, against a measured 1.2 and 2.8 (Supardan and colleagues, 2019)."], "against_photoemission": "This very pair wasn't compared. In the check's Al₂O₃ on 4H-SiC, the insulator's conduction edge over the channel's valence edge is 0.82 eV below one group's measured value, and the barrier for holes is 0.71 eV above one group's measured value. In the check's Al₂Hf₂O₇ on 4H-SiC, the insulator's conduction edge over the channel's valence edge is 0.24 eV below one group's measured value, and the barrier for holes is 1.01 eV above one group's measured value. This design may miss by another amount.", "quench_ps": 13.8, "partly_crystallised": false, "strongest_bragg_peak_of_the_cations": 0.214, "barriers_ev": {"electrons": 4.365, "holes": 1.56}, "r2scan_gap_at_one_k_point_ev": 1.633, "largest_force_left_ev_angstrom": 0.109, "structure_from_learned_potential": {"lattice_angstrom": [[9.228, 5.328, 0.0], [-9.228, 5.328, 0.0], [0.0, 0.0, 47.087]], "sites_fractional": [["Si", 0.0016, 0.5028, 0.5841], ["Si", 0.1719, 0.8425, 0.5816], ["Si", 0.0028, 0.0107, 0.581], ["Si", 0.1748, 0.3399, 0.5802], ["Si", 0.3353, 0.6665, 0.5813], ["Si", 0.333, 0.1692, 0.5832], ["Si", 0.5037, 0.505, 0.5805], ["Si", 0.6706, 0.8373, 0.5828], ["Si", 0.5026, 0.0051, 0.5804], ["Si", 0.6701, 0.3337, 0.5814], ["Si", 0.8458, 0.6781, 0.5853], ["Si", 0.8309, 0.1674, 0.5803], ["C", 0.168, 0.6688, 0.5699], ["C", 0.3382, 0.0065, 0.5682], ["C", 0.1707, 0.1724, 0.5679], ["C", 0.3376, 0.5043, 0.5666], ["C", 0.5013, 0.8353, 0.5696], ["C", 0.5028, 0.3356, 0.5699], ["C", 0.6734, 0.671, 0.5702], ["C", 0.8338, 0.0036, 0.5679], ["C", 0.6689, 0.1697, 0.5668], ["C", 0.8363, 0.5047, 0.5705], ["C", 0.0038, 0.842, 0.5687], ["C", 0.0021, 0.3356, 0.5701], ["Si", 0.1664, 0.6666, 0.529], ["Si", 0.3339, 0.0013, 0.5284], ["Si", 0.1674, 0.1673, 0.5281], ["Si", 0.334, 0.5007, 0.5274], ["Si", 0.5, 0.8333, 0.5287], ["Si", 0.5003, 0.3333, 0.5288], ["Si", 0.6686, 0.6677, 0.5292], ["Si", 0.8332, 0.0003, 0.5281], ["Si", 0.6669, 0.1671, 0.5275], ["Si", 0.8341, 0.5014, 0.5293], ["Si", 0.0001, 0.8347, 0.5287], ["Si", 0.0002, 0.3339, 0.5287], ["C", 0.1667, 0.5, 0.5153], ["C", 0.3333, 0.8333, 0.5153], ["C", 0.1667, 1.0, 0.5153], ["C", 0.3333, 0.3333, 0.5153], ["C", 0.5, 0.6667, 0.5153], ["C", 0.5, 0.1667, 0.5153], ["C", 0.6667, 0.5, 0.5153], ["C", 0.8333, 0.8333, 0.5153], ["C", 0.6667, 1.0, 0.5153], ["C", 0.8333, 0.3333, 0.5153], ["C", 0.0, 0.6667, 0.5153], ["C", 0.0, 0.1667, 0.5153], ["Si", 0.1667, 0.5, 0.475], ["Si", 0.3333, 0.8333, 0.475], ["Si", 0.1667, 1.0, 0.475], ["Si", 0.3333, 0.3333, 0.475], ["Si", 0.5, 0.6667, 0.475], ["Si", 0.5, 0.1667, 0.475], ["Si", 0.6667, 0.5, 0.475], ["Si", 0.8333, 0.8333, 0.475], ["Si", 0.6667, 1.0, 0.475], ["Si", 0.8333, 0.3333, 0.475], ["Si", 0.0, 0.6667, 0.475], ["Si", 0.0, 0.1667, 0.475], ["C", 0.1667, 0.6667, 0.4616], ["C", 0.3333, 0.0, 0.4616], ["C", 0.1667, 0.1667, 0.4616], ["C", 0.3333, 0.5, 0.4616], ["C", 0.5, 0.8333, 0.4616], ["C", 0.5, 0.3333, 0.4616], ["C", 0.6667, 0.6667, 0.4616], ["C", 0.8333, 0.0, 0.4616], ["C", 0.6667, 0.1667, 0.4616], ["C", 0.8333, 0.5, 0.4616], ["C", 0.0, 0.8333, 0.4616], ["C", 0.0, 0.3333, 0.4616], ["Si", 0.1667, 0.6667, 0.4216], ["Si", 0.3333, 0.0, 0.4216], ["Si", 0.1667, 0.1667, 0.4216], ["Si", 0.3333, 0.5, 0.4216], ["Si", 0.5, 0.8333, 0.4216], ["Si", 0.5, 0.3333, 0.4216], ["Si", 0.6667, 0.6667, 0.4216], ["Si", 0.8333, 0.0, 0.4216], ["Si", 0.6667, 0.1667, 0.4216], ["Si", 0.8333, 0.5, 0.4216], ["Si", 0.0, 0.8333, 0.4216], ["Si", 0.0, 0.3333, 0.4216], ["C", 1.0, 0.5, 0.4083], ["C", 0.1667, 0.8333, 0.4083], ["C", 0.0, 0.0, 0.4083], ["C", 0.1667, 0.3333, 0.4083], ["C", 0.3333, 0.6667, 0.4083], ["C", 0.3333, 0.1667, 0.4083], ["C", 0.5, 0.5, 0.4083], ["C", 0.6667, 0.8333, 0.4083], ["C", 0.5, 1.0, 0.4083], ["C", 0.6667, 0.3333, 0.4083], ["C", 0.8333, 0.6667, 0.4083], ["C", 0.8333, 0.1667, 0.4083], ["Si", 1.0, 0.5, 0.3681], ["Si", 0.1667, 0.8333, 0.3681], ["Si", 0.0, 0.0, 0.3681], ["Si", 0.1667, 0.3333, 0.3681], ["Si", 0.3333, 0.6667, 0.3681], ["Si", 0.3333, 0.1667, 0.3681], ["Si", 0.5, 0.5, 0.3681], ["Si", 0.6667, 0.8333, 0.3681], ["Si", 0.5, 1.0, 0.3681], ["Si", 0.6667, 0.3333, 0.3681], ["Si", 0.8333, 0.6667, 0.3681], ["Si", 0.8333, 0.1667, 0.3681], ["C", 0.1667, 0.6667, 0.3547], ["C", 0.3333, 0.0, 0.3547], ["C", 0.1667, 0.1667, 0.3547], ["C", 0.3333, 0.5, 0.3547], ["C", 0.5, 0.8333, 0.3547], ["C", 0.5, 0.3333, 0.3547], ["C", 0.6667, 0.6667, 0.3547], ["C", 0.8333, 0.0, 0.3547], ["C", 0.6667, 0.1667, 0.3547], ["C", 0.8333, 0.5, 0.3547], ["C", 0.0, 0.8333, 0.3547], ["C", 0.0, 0.3333, 0.3547], ["H", 0.1667, 0.6667, 0.332], ["H", 0.3333, 0.0, 0.332], ["H", 0.1667, 0.1667, 0.332], ["H", 0.3333, 0.5, 0.332], ["H", 0.5, 0.8333, 0.332], ["H", 0.5, 0.3333, 0.332], ["H", 0.6667, 0.6667, 0.332], ["H", 0.8333, 0.0, 0.332], ["H", 0.6667, 0.1667, 0.332], ["H", 0.8333, 0.5, 0.332], ["H", 0.0, 0.8333, 0.332], ["H", 0.0, 0.3333, 0.332], ["Si", 0.0009, 0.5066, 0.0018], ["Si", 0.1663, 0.8318, 0.9983], ["Si", 0.9962, 0.0098, 0.9973], ["Si", 0.167, 0.3353, 0.0019], ["Si", 0.3343, 0.6645, 0.0026], ["Si", 0.3285, 0.1627, 0.9964], ["Si", 0.4941, 0.4975, 0.001], ["Si", 0.6598, 0.8331, 0.0002], ["Si", 0.4929, 0.9928, 0.0002], ["Si", 0.6653, 0.3319, 0.0002], ["Si", 0.8288, 0.6708, 0.9999], ["Si", 0.8249, 0.1677, 0.0013], ["C", 0.1677, 0.669, 0.0139], ["C", 0.3285, 0.9966, 0.0124], ["C", 0.1628, 0.167, 0.0126], ["C", 0.3314, 0.4984, 0.0157], ["C", 0.4963, 0.8306, 0.0151], ["C", 0.4987, 0.3326, 0.012], ["C", 0.6623, 0.6661, 0.013], ["C", 0.8298, 0.002, 0.0128], ["C", 0.6601, 0.1651, 0.0141], ["C", 0.8315, 0.5034, 0.0129], ["C", 0.9995, 0.8387, 0.0104], ["C", 0.9965, 0.3349, 0.0124], ["Si", 0.1675, 0.6681, 0.054], ["Si", 0.332, 0.9992, 0.0528], ["Si", 0.1659, 0.166, 0.0529], ["Si", 0.3335, 0.4996, 0.0547], ["Si", 0.4994, 0.8329, 0.0542], ["Si", 0.4994, 0.3326, 0.0528], ["Si", 0.6657, 0.6663, 0.0535], ["Si", 0.8332, 0.0006, 0.0533], ["Si", 0.6649, 0.1661, 0.0538], ["Si", 0.8326, 0.5007, 0.0536], ["Si", 0.0007, 0.8355, 0.0525], ["Si", 0.9993, 0.3333, 0.0536], ["C", 0.1667, 0.5, 0.0667], ["C", 0.3333, 0.8333, 0.0667], ["C", 0.1667, 1.0, 0.0667], ["C", 0.3333, 0.3333, 0.0667], ["C", 0.5, 0.6667, 0.0667], ["C", 0.5, 0.1667, 0.0667], ["C", 0.6667, 0.5, 0.0667], ["C", 0.8333, 0.8333, 0.0667], ["C", 0.6667, 1.0, 0.0667], ["C", 0.8333, 0.3333, 0.0667], ["C", 0.0, 0.6667, 0.0667], ["C", 0.0, 0.1667, 0.0667], ["Si", 0.1667, 0.5, 0.1069], ["Si", 0.3333, 0.8333, 0.1069], ["Si", 0.1667, 1.0, 0.1069], ["Si", 0.3333, 0.3333, 0.1069], ["Si", 0.5, 0.6667, 0.1069], ["Si", 0.5, 0.1667, 0.1069], ["Si", 0.6667, 0.5, 0.1069], ["Si", 0.8333, 0.8333, 0.1069], ["Si", 0.6667, 1.0, 0.1069], ["Si", 0.8333, 0.3333, 0.1069], ["Si", 0.0, 0.6667, 0.1069], ["Si", 0.0, 0.1667, 0.1069], ["C", 0.1667, 0.6667, 0.1203], ["C", 0.3333, 0.0, 0.1203], ["C", 0.1667, 0.1667, 0.1203], ["C", 0.3333, 0.5, 0.1203], ["C", 0.5, 0.8333, 0.1203], ["C", 0.5, 0.3333, 0.1203], ["C", 0.6667, 0.6667, 0.1203], ["C", 0.8333, 0.0, 0.1203], ["C", 0.6667, 0.1667, 0.1203], ["C", 0.8333, 0.5, 0.1203], ["C", 0.0, 0.8333, 0.1203], ["C", 0.0, 0.3333, 0.1203], ["Si", 0.1667, 0.6667, 0.1604], ["Si", 0.3333, 0.0, 0.1604], ["Si", 0.1667, 0.1667, 0.1604], ["Si", 0.3333, 0.5, 0.1604], ["Si", 0.5, 0.8333, 0.1604], ["Si", 0.5, 0.3333, 0.1604], ["Si", 0.6667, 0.6667, 0.1604], ["Si", 0.8333, 0.0, 0.1604], ["Si", 0.6667, 0.1667, 0.1604], ["Si", 0.8333, 0.5, 0.1604], ["Si", 0.0, 0.8333, 0.1604], ["Si", 0.0, 0.3333, 0.1604], ["C", 1.0, 0.5, 0.1737], ["C", 0.1667, 0.8333, 0.1737], ["C", 0.0, 0.0, 0.1737], ["C", 0.1667, 0.3333, 0.1737], ["C", 0.3333, 0.6667, 0.1737], ["C", 0.3333, 0.1667, 0.1737], ["C", 0.5, 0.5, 0.1737], ["C", 0.6667, 0.8333, 0.1737], ["C", 0.5, 1.0, 0.1737], ["C", 0.6667, 0.3333, 0.1737], ["C", 0.8333, 0.6667, 0.1737], ["C", 0.8333, 0.1667, 0.1737], ["Si", 1.0, 0.5, 0.2139], ["Si", 0.1667, 0.8333, 0.2139], ["Si", 0.0, 0.0, 0.2139], ["Si", 0.1667, 0.3333, 0.2139], ["Si", 0.3333, 0.6667, 0.2139], ["Si", 0.3333, 0.1667, 0.2139], ["Si", 0.5, 0.5, 0.2139], ["Si", 0.6667, 0.8333, 0.2139], ["Si", 0.5, 1.0, 0.2139], ["Si", 0.6667, 0.3333, 0.2139], ["Si", 0.8333, 0.6667, 0.2139], ["Si", 0.8333, 0.1667, 0.2139], ["C", 0.1667, 0.6667, 0.2273], ["C", 0.3333, 0.0, 0.2273], ["C", 0.1667, 0.1667, 0.2273], ["C", 0.3333, 0.5, 0.2273], ["C", 0.5, 0.8333, 0.2273], ["C", 0.5, 0.3333, 0.2273], ["C", 0.6667, 0.6667, 0.2273], ["C", 0.8333, 0.0, 0.2273], ["C", 0.6667, 0.1667, 0.2273], ["C", 0.8333, 0.5, 0.2273], ["C", 0.0, 0.8333, 0.2273], ["C", 0.0, 0.3333, 0.2273], ["H", 0.1667, 0.6667, 0.25], ["H", 0.3333, 0.0, 0.25], ["H", 0.1667, 0.1667, 0.25], ["H", 0.3333, 0.5, 0.25], ["H", 0.5, 0.8333, 0.25], ["H", 0.5, 0.3333, 0.25], ["H", 0.6667, 0.6667, 0.25], ["H", 0.8333, 0.0, 0.25], ["H", 0.6667, 0.1667, 0.25], ["H", 0.8333, 0.5, 0.25], ["H", 0.0, 0.8333, 0.25], ["H", 0.0, 0.3333, 0.25], ["P", 0.9478, 0.8071, 0.7317], ["P", 0.4738, 0.1792, 0.7604], ["Al", 0.5467, 0.1498, 0.8941], ["O", 0.0353, 0.1288, 0.9103], ["O", 0.9797, 0.0384, 0.9623], ["Al", 0.1686, 0.1152, 0.6401], ["O", 0.1701, 0.091, 0.8681], ["O", 0.4157, 0.4743, 0.8132], ["Al", 0.4837, 0.3477, 0.8148], ["O", 0.9549, 0.6543, 0.9264], ["O", 0.3522, 0.4937, 0.6598], ["O", 0.8536, 0.0037, 0.6696], ["O", 0.9033, 0.5217, 0.7884], ["O", 0.6113, 0.6841, 0.8426], ["O", 0.0719, 0.8187, 0.7503], ["O", 0.1538, 0.7937, 0.9624], ["O", 0.0944, 0.6764, 0.6576], ["O", 0.6876, 0.8552, 0.6167], ["O", 0.7997, 0.1682, 0.9656], ["O", 0.649, 0.9, 0.7609], ["O", 0.3577, 0.8243, 0.7229], ["P", 0.3049, 0.7543, 0.8087], ["O", 0.4101, 0.1988, 0.8961], ["O", 0.8006, 0.1404, 0.8491], ["O", 0.7989, 0.1503, 0.6168], ["O", 0.1627, 0.6252, 0.9225], ["O", 0.315, 0.1695, 0.6172], ["O", 0.0525, 0.287, 0.711], ["O", 0.4658, 0.966, 0.8884], ["O", 0.7033, 0.619, 0.9157], ["O", 0.8484, 0.95, 0.8263], ["Al", 0.2146, 0.3907, 0.6886], ["P", 0.0128, 0.5124, 0.6527], ["O", 0.6575, 0.1506, 0.6613], ["O", 0.8608, 0.4609, 0.6644], ["O", 0.3171, 0.1533, 0.9636], ["P", 0.9505, 0.3098, 0.7304], ["P", 0.3135, 0.6672, 0.7312], ["O", 0.308, 0.6434, 0.8742], ["Al", 0.1974, 0.509, 0.8963], ["O", 0.0415, 0.2018, 0.8347], ["P", 0.8823, 0.1095, 0.8256], ["O", 0.6373, 0.4467, 0.6966], ["O", 0.001, 0.0471, 0.6157], ["Al", 0.2552, 0.8592, 0.7493], ["O", 0.9303, 0.8657, 0.9243], ["Al", 0.8227, 0.4985, 0.6992], ["O", 0.4951, 0.9688, 0.9668], ["O", 0.0806, 0.9479, 0.6591], ["O", 0.7, 0.2834, 0.8794], ["Al", 0.7801, 0.7688, 0.8222], ["O", 0.8158, 0.1645, 0.7354], ["O", 0.5248, 0.0292, 0.6154], ["Al", 0.6254, 0.7311, 0.7542], ["Al", 0.6399, 0.9768, 0.9472], ["Al", 0.8594, 0.317, 0.8649], ["O", 0.8798, 0.6811, 0.8247], ["Al", 0.0919, 0.2155, 0.8725], ["O", 0.4206, 0.6554, 0.7506], ["P", 0.5236, 0.4255, 0.7191], ["O", 0.4432, 0.7311, 0.8127], ["O", 0.157, 0.2076, 0.67], ["O", 0.6389, 0.6899, 0.7932], ["O", 0.8208, 0.6821, 0.9651], ["O", 0.1768, 0.6022, 0.8059], ["Al", 0.0604, 0.5248, 0.7761], ["P", 0.838, 0.5218, 0.8175], ["P", 0.6561, 0.1605, 0.6308], ["O", 0.0853, 0.432, 0.6626], ["O", 0.0246, 0.366, 0.7596], ["P", 0.7595, 0.2672, 0.9442], ["O", 0.2067, 0.3642, 0.6154], ["O", 0.5835, 0.556, 0.7385], ["O", 0.3436, 0.0511, 0.7474], ["O", 0.1882, 0.3644, 0.9669], ["O", 0.3076, 0.8342, 0.8356], ["P", 0.0772, 0.651, 0.9442], ["O", 0.8385, 0.14, 0.7967], ["O", 0.8205, 0.7834, 0.7499], ["O", 0.9046, 0.4182, 0.7194], ["O", 0.0074, 0.9529, 0.7162], ["O", 0.4806, 0.5069, 0.6155], ["O", 0.5954, 0.1507, 0.7689], ["O", 0.8807, 0.7005, 0.6191], ["O", 0.1753, 0.6435, 0.7496], ["P", 0.3434, 0.5018, 0.6289], ["O", 0.635, 0.1373, 0.9285], ["P", 0.3243, 0.2188, 0.8723], ["O", 0.2653, 0.5628, 0.7067], ["Al", 0.367, 0.8187, 0.8691], ["O", 0.3731, 0.3729, 0.708], ["O", 0.4259, 0.2364, 0.7855], ["P", 0.9314, 0.0139, 0.9299], ["O", 0.7807, 0.9899, 0.9244], ["O", 0.0396, 0.3576, 0.8805], ["O", 0.4168, 0.2507, 0.8454], ["O", 0.9948, 0.4905, 0.6186], ["O", 0.6529, 0.8397, 0.9664], ["Al", 0.0444, 0.7912, 0.6404], ["Al", 0.0133, 0.0385, 0.685], ["O", 0.897, 0.4607, 0.8398], ["P", 0.3265, 0.497, 0.954], ["O", 0.3367, 0.6357, 0.6165], ["Al", 0.7172, 0.0774, 0.7659], ["O", 0.0117, 0.5289, 0.9669], ["O", 0.1816, 0.8607, 0.615], ["O", 0.5338, 0.3022, 0.7375], ["O", 0.3126, 0.492, 0.9228], ["O", 0.3324, 0.6363, 0.9673], ["O", 0.6923, 0.334, 0.9649], ["O", 0.3285, 0.8532, 0.7842], ["O", 0.881, 0.3666, 0.9268], ["O", 0.4638, 0.4975, 0.9656], ["Al", 0.8273, 0.999, 0.6349], ["O", 0.9055, 0.683, 0.7098], ["P", 0.5148, 0.6354, 0.8162], ["P", 0.8344, 0.6987, 0.9321], ["O", 0.6726, 0.4376, 0.8153], ["O", 0.6716, 0.3007, 0.6164], ["O", 0.2853, 0.341, 0.8774]]}, "structure_after_r2scan": {"lattice_angstrom": [[9.228, 5.328, 0.0], [-9.228, 5.328, 0.0], [0.0, 0.0, 47.087]], "sites_fractional": [["Si", 0.0015, 0.4989, 0.584], ["Si", 0.1714, 0.8383, 0.5817], ["Si", 0.0027, 0.007, 0.5811], ["Si", 0.1739, 0.336, 0.5803], ["Si", 0.335, 0.6627, 0.582], ["Si", 0.3322, 0.1653, 0.583], ["Si", 0.5034, 0.5017, 0.5805], ["Si", 0.6712, 0.8344, 0.5831], ["Si", 0.502, 0.0019, 0.5806], ["Si", 0.6696, 0.3303, 0.5817], ["Si", 0.8451, 0.6734, 0.5851], ["Si", 0.8312, 0.1645, 0.5804], ["C", 0.1682, 0.6656, 0.57], ["C", 0.3375, 0.0029, 0.5682], ["C", 0.1699, 0.1692, 0.5678], ["C", 0.3371, 0.5015, 0.5667], ["C", 0.501, 0.8322, 0.57], ["C", 0.5026, 0.3327, 0.5699], ["C", 0.673, 0.668, 0.5701], ["C", 0.834, 0.001, 0.5679], ["C", 0.6687, 0.1667, 0.567], ["C", 0.8359, 0.5008, 0.5704], ["C", 0.0036, 0.8387, 0.5686], ["C", 0.002, 0.3327, 0.57], ["Si", 0.1667, 0.6661, 0.5292], ["Si", 0.3339, 0.0007, 0.5285], ["Si", 0.1673, 0.1667, 0.5282], ["Si", 0.3339, 0.5003, 0.5277], ["Si", 0.4998, 0.8326, 0.529], ["Si", 0.5004, 0.3328, 0.529], ["Si", 0.6687, 0.6672, 0.5293], ["Si", 0.8333, 0.9999, 0.5282], ["Si", 0.6669, 0.1667, 0.5277], ["Si", 0.8338, 0.5006, 0.5294], ["Si", 0.0001, 0.8342, 0.5289], ["Si", 0.0001, 0.3331, 0.5288], ["C", 0.1667, 0.5, 0.5153], ["C", 0.3333, 0.8333, 0.5153], ["C", 0.1667, 1.0, 0.5153], ["C", 0.3333, 0.3333, 0.5153], ["C", 0.5, 0.6667, 0.5153], ["C", 0.5, 0.1667, 0.5153], ["C", 0.6667, 0.5, 0.5153], ["C", 0.8333, 0.8333, 0.5153], ["C", 0.6667, 1.0, 0.5153], ["C", 0.8333, 0.3333, 0.5153], ["C", 0.0, 0.6667, 0.5153], ["C", 0.0, 0.1667, 0.5153], ["Si", 0.1667, 0.5, 0.475], ["Si", 0.3333, 0.8333, 0.475], ["Si", 0.1667, 1.0, 0.475], ["Si", 0.3333, 0.3333, 0.475], ["Si", 0.5, 0.6667, 0.475], ["Si", 0.5, 0.1667, 0.475], ["Si", 0.6667, 0.5, 0.475], ["Si", 0.8333, 0.8333, 0.475], ["Si", 0.6667, 1.0, 0.475], ["Si", 0.8333, 0.3333, 0.475], ["Si", 0.0, 0.6667, 0.475], ["Si", 0.0, 0.1667, 0.475], ["C", 0.1667, 0.6667, 0.4616], ["C", 0.3333, 0.0, 0.4616], ["C", 0.1667, 0.1667, 0.4616], ["C", 0.3333, 0.5, 0.4616], ["C", 0.5, 0.8333, 0.4616], ["C", 0.5, 0.3333, 0.4616], ["C", 0.6667, 0.6667, 0.4616], ["C", 0.8333, 0.0, 0.4616], ["C", 0.6667, 0.1667, 0.4616], ["C", 0.8333, 0.5, 0.4616], ["C", 0.0, 0.8333, 0.4616], ["C", 0.0, 0.3333, 0.4616], ["Si", 0.1667, 0.6667, 0.4216], ["Si", 0.3333, 0.0, 0.4216], ["Si", 0.1667, 0.1667, 0.4216], ["Si", 0.3333, 0.5, 0.4216], ["Si", 0.5, 0.8333, 0.4216], ["Si", 0.5, 0.3333, 0.4216], ["Si", 0.6667, 0.6667, 0.4216], ["Si", 0.8333, 0.0, 0.4216], ["Si", 0.6667, 0.1667, 0.4216], ["Si", 0.8333, 0.5, 0.4216], ["Si", 0.0, 0.8333, 0.4216], ["Si", 0.0, 0.3333, 0.4216], ["C", 1.0, 0.5, 0.4083], ["C", 0.1667, 0.8333, 0.4083], ["C", 0.0, 0.0, 0.4083], ["C", 0.1667, 0.3333, 0.4083], ["C", 0.3333, 0.6667, 0.4083], ["C", 0.3333, 0.1667, 0.4083], ["C", 0.5, 0.5, 0.4083], ["C", 0.6667, 0.8333, 0.4083], ["C", 0.5, 1.0, 0.4083], ["C", 0.6667, 0.3333, 0.4083], ["C", 0.8333, 0.6667, 0.4083], ["C", 0.8333, 0.1667, 0.4083], ["Si", 1.0, 0.5, 0.3681], ["Si", 0.1667, 0.8333, 0.3681], ["Si", 0.0, 0.0, 0.3681], ["Si", 0.1667, 0.3333, 0.3681], ["Si", 0.3333, 0.6667, 0.3681], ["Si", 0.3333, 0.1667, 0.3681], ["Si", 0.5, 0.5, 0.3681], ["Si", 0.6667, 0.8333, 0.3681], ["Si", 0.5, 1.0, 0.3681], ["Si", 0.6667, 0.3333, 0.3681], ["Si", 0.8333, 0.6667, 0.3681], ["Si", 0.8333, 0.1667, 0.3681], ["C", 0.1667, 0.6667, 0.3547], ["C", 0.3333, 0.0, 0.3547], ["C", 0.1667, 0.1667, 0.3547], ["C", 0.3333, 0.5, 0.3547], ["C", 0.5, 0.8333, 0.3547], ["C", 0.5, 0.3333, 0.3547], ["C", 0.6667, 0.6667, 0.3547], ["C", 0.8333, 0.0, 0.3547], ["C", 0.6667, 0.1667, 0.3547], ["C", 0.8333, 0.5, 0.3547], ["C", 0.0, 0.8333, 0.3547], ["C", 0.0, 0.3333, 0.3547], ["H", 0.1667, 0.6667, 0.332], ["H", 0.3333, 0.0, 0.332], ["H", 0.1667, 0.1667, 0.332], ["H", 0.3333, 0.5, 0.332], ["H", 0.5, 0.8333, 0.332], ["H", 0.5, 0.3333, 0.332], ["H", 0.6667, 0.6667, 0.332], ["H", 0.8333, 0.0, 0.332], ["H", 0.6667, 0.1667, 0.332], ["H", 0.8333, 0.5, 0.332], ["H", 0.0, 0.8333, 0.332], ["H", 0.0, 0.3333, 0.332], ["Si", 0.0, 0.5038, 0.0019], ["Si", 0.1655, 0.8291, 0.9981], ["Si", 0.9961, 0.006, 0.9976], ["Si", 0.1655, 0.3321, 0.0021], ["Si", 0.3334, 0.6619, 0.0023], ["Si", 0.327, 0.1599, 0.9964], ["Si", 0.4935, 0.4951, 0.0008], ["Si", 0.6595, 0.8307, 1.0], ["Si", 0.4929, 0.9905, 0.9998], ["Si", 0.6653, 0.3293, 0.9999], ["Si", 0.8279, 0.6675, 0.0], ["Si", 0.8253, 0.165, 0.0014], ["C", 0.1673, 0.6668, 0.0138], ["C", 0.3284, 0.9945, 0.0122], ["C", 0.1621, 0.1645, 0.0128], ["C", 0.3308, 0.4963, 0.0156], ["C", 0.4957, 0.8282, 0.0149], ["C", 0.4985, 0.3304, 0.0117], ["C", 0.6618, 0.664, 0.0129], ["C", 0.8295, 0.9994, 0.0129], ["C", 0.6601, 0.163, 0.014], ["C", 0.8308, 0.5009, 0.0129], ["C", 0.9988, 0.8356, 0.0105], ["C", 0.996, 0.3329, 0.0127], ["Si", 0.1677, 0.6678, 0.0538], ["Si", 0.332, 0.9985, 0.0525], ["Si", 0.1657, 0.1656, 0.0529], ["Si", 0.3335, 0.4994, 0.0546], ["Si", 0.4991, 0.8323, 0.054], ["Si", 0.4996, 0.3323, 0.0526], ["Si", 0.6654, 0.6659, 0.0533], ["Si", 0.8329, 0.0, 0.0532], ["Si", 0.6646, 0.1656, 0.0536], ["Si", 0.8323, 0.5002, 0.0534], ["Si", 0.0007, 0.835, 0.0524], ["Si", 0.9991, 0.3329, 0.0536], ["C", 0.1667, 0.5, 0.0667], ["C", 0.3333, 0.8333, 0.0667], ["C", 0.1667, 1.0, 0.0667], ["C", 0.3333, 0.3333, 0.0667], ["C", 0.5, 0.6667, 0.0667], ["C", 0.5, 0.1667, 0.0667], ["C", 0.6667, 0.5, 0.0667], ["C", 0.8333, 0.8333, 0.0667], ["C", 0.6667, 1.0, 0.0667], ["C", 0.8333, 0.3333, 0.0667], ["C", 0.0, 0.6667, 0.0667], ["C", 0.0, 0.1667, 0.0667], ["Si", 0.1667, 0.5, 0.1069], ["Si", 0.3333, 0.8333, 0.1069], ["Si", 0.1667, 1.0, 0.1069], ["Si", 0.3333, 0.3333, 0.1069], ["Si", 0.5, 0.6667, 0.1069], ["Si", 0.5, 0.1667, 0.1069], ["Si", 0.6667, 0.5, 0.1069], ["Si", 0.8333, 0.8333, 0.1069], ["Si", 0.6667, 1.0, 0.1069], ["Si", 0.8333, 0.3333, 0.1069], ["Si", 0.0, 0.6667, 0.1069], ["Si", 0.0, 0.1667, 0.1069], ["C", 0.1667, 0.6667, 0.1203], ["C", 0.3333, 0.0, 0.1203], ["C", 0.1667, 0.1667, 0.1203], ["C", 0.3333, 0.5, 0.1203], ["C", 0.5, 0.8333, 0.1203], ["C", 0.5, 0.3333, 0.1203], ["C", 0.6667, 0.6667, 0.1203], ["C", 0.8333, 0.0, 0.1203], ["C", 0.6667, 0.1667, 0.1203], ["C", 0.8333, 0.5, 0.1203], ["C", 0.0, 0.8333, 0.1203], ["C", 0.0, 0.3333, 0.1203], ["Si", 0.1667, 0.6667, 0.1604], ["Si", 0.3333, 0.0, 0.1604], ["Si", 0.1667, 0.1667, 0.1604], ["Si", 0.3333, 0.5, 0.1604], ["Si", 0.5, 0.8333, 0.1604], ["Si", 0.5, 0.3333, 0.1604], ["Si", 0.6667, 0.6667, 0.1604], ["Si", 0.8333, 0.0, 0.1604], ["Si", 0.6667, 0.1667, 0.1604], ["Si", 0.8333, 0.5, 0.1604], ["Si", 0.0, 0.8333, 0.1604], ["Si", 0.0, 0.3333, 0.1604], ["C", 1.0, 0.5, 0.1737], ["C", 0.1667, 0.8333, 0.1737], ["C", 0.0, 0.0, 0.1737], ["C", 0.1667, 0.3333, 0.1737], ["C", 0.3333, 0.6667, 0.1737], ["C", 0.3333, 0.1667, 0.1737], ["C", 0.5, 0.5, 0.1737], ["C", 0.6667, 0.8333, 0.1737], ["C", 0.5, 1.0, 0.1737], ["C", 0.6667, 0.3333, 0.1737], ["C", 0.8333, 0.6667, 0.1737], ["C", 0.8333, 0.1667, 0.1737], ["Si", 1.0, 0.5, 0.2139], ["Si", 0.1667, 0.8333, 0.2139], ["Si", 0.0, 0.0, 0.2139], ["Si", 0.1667, 0.3333, 0.2139], ["Si", 0.3333, 0.6667, 0.2139], ["Si", 0.3333, 0.1667, 0.2139], ["Si", 0.5, 0.5, 0.2139], ["Si", 0.6667, 0.8333, 0.2139], ["Si", 0.5, 1.0, 0.2139], ["Si", 0.6667, 0.3333, 0.2139], ["Si", 0.8333, 0.6667, 0.2139], ["Si", 0.8333, 0.1667, 0.2139], ["C", 0.1667, 0.6667, 0.2273], ["C", 0.3333, 0.0, 0.2273], ["C", 0.1667, 0.1667, 0.2273], ["C", 0.3333, 0.5, 0.2273], ["C", 0.5, 0.8333, 0.2273], ["C", 0.5, 0.3333, 0.2273], ["C", 0.6667, 0.6667, 0.2273], ["C", 0.8333, 0.0, 0.2273], ["C", 0.6667, 0.1667, 0.2273], ["C", 0.8333, 0.5, 0.2273], ["C", 0.0, 0.8333, 0.2273], ["C", 0.0, 0.3333, 0.2273], ["H", 0.1667, 0.6667, 0.25], ["H", 0.3333, 0.0, 0.25], ["H", 0.1667, 0.1667, 0.25], ["H", 0.3333, 0.5, 0.25], ["H", 0.5, 0.8333, 0.25], ["H", 0.5, 0.3333, 0.25], ["H", 0.6667, 0.6667, 0.25], ["H", 0.8333, 0.0, 0.25], ["H", 0.6667, 0.1667, 0.25], ["H", 0.8333, 0.5, 0.25], ["H", 0.0, 0.8333, 0.25], ["H", 0.0, 0.3333, 0.25], ["P", 0.9564, 0.7853, 0.7318], ["P", 0.4845, 0.1523, 0.7606], ["Al", 0.5539, 0.1288, 0.8934], ["O", 0.0411, 0.12, 0.9112], ["O", 0.9791, 0.0304, 0.9627], ["Al", 0.168, 0.0997, 0.6401], ["O", 0.1682, 0.0629, 0.8699], ["O", 0.4226, 0.4398, 0.8137], ["Al", 0.4874, 0.3113, 0.8156], ["O", 0.9513, 0.6463, 0.9264], ["O", 0.3555, 0.4803, 0.66], ["O", 0.8586, 0.9976, 0.67], ["O", 0.9053, 0.4953, 0.788], ["O", 0.6142, 0.6542, 0.8428], ["O", 0.0848, 0.8007, 0.7494], ["O", 0.1514, 0.7884, 0.9621], ["O", 0.097, 0.6651, 0.6573], ["O", 0.6904, 0.8517, 0.6169], ["O", 0.8026, 0.165, 0.9658], ["O", 0.659, 0.8737, 0.7617], ["O", 0.3707, 0.7994, 0.7231], ["P", 0.3167, 0.733, 0.8085], ["O", 0.4114, 0.1667, 0.8963], ["O", 0.806, 0.1153, 0.8495], ["O", 0.798, 0.1447, 0.617], ["O", 0.1598, 0.6185, 0.9224], ["O", 0.3137, 0.1611, 0.617], ["O", 0.0614, 0.2664, 0.7114], ["O", 0.4836, 0.9432, 0.8898], ["O", 0.6994, 0.6113, 0.916], ["O", 0.8524, 0.9229, 0.8275], ["Al", 0.2266, 0.3688, 0.6897], ["P", 0.0172, 0.5008, 0.6525], ["O", 0.6576, 0.145, 0.6614], ["O", 0.8655, 0.4469, 0.6645], ["O", 0.3119, 0.1484, 0.9638], ["P", 0.9583, 0.2867, 0.7309], ["P", 0.3239, 0.6427, 0.7317], ["O", 0.3036, 0.6239, 0.8743], ["Al", 0.1893, 0.4963, 0.897], ["O", 0.0475, 0.1764, 0.8355], ["P", 0.8885, 0.083, 0.8263], ["O", 0.6442, 0.4207, 0.6969], ["O", 0.0016, 0.0414, 0.6159], ["Al", 0.2664, 0.8352, 0.749], ["O", 0.9281, 0.8572, 0.9246], ["Al", 0.8303, 0.4762, 0.6999], ["O", 0.4958, 0.9656, 0.9665], ["O", 0.0764, 0.9324, 0.6589], ["O", 0.7052, 0.2618, 0.8783], ["Al", 0.783, 0.7419, 0.8226], ["O", 0.8262, 0.1397, 0.7359], ["O", 0.5239, 0.0259, 0.6157], ["Al", 0.6347, 0.7052, 0.7548], ["Al", 0.6367, 0.9685, 0.9462], ["Al", 0.8642, 0.2932, 0.8642], ["O", 0.8813, 0.6529, 0.8247], ["Al", 0.1009, 0.1982, 0.8732], ["O", 0.428, 0.6283, 0.7514], ["P", 0.5321, 0.4004, 0.7197], ["O", 0.4412, 0.6903, 0.8124], ["O", 0.1628, 0.1912, 0.6705], ["O", 0.6433, 0.6584, 0.7935], ["O", 0.8186, 0.6753, 0.9652], ["O", 0.1783, 0.5877, 0.8065], ["Al", 0.0662, 0.5046, 0.7761], ["P", 0.8416, 0.4945, 0.8173], ["P", 0.6559, 0.1561, 0.631], ["O", 0.0908, 0.421, 0.6618], ["O", 0.0323, 0.3449, 0.7601], ["P", 0.762, 0.2616, 0.9443], ["O", 0.2071, 0.3569, 0.6155], ["O", 0.5917, 0.5325, 0.7384], ["O", 0.3582, 0.0261, 0.7463], ["O", 0.1853, 0.3592, 0.9671], ["O", 0.3343, 0.822, 0.8351], ["P", 0.0747, 0.6451, 0.9441], ["O", 0.8474, 0.1134, 0.7972], ["O", 0.8307, 0.7575, 0.7509], ["O", 0.9104, 0.3932, 0.7197], ["O", 0.0084, 0.9299, 0.716], ["O", 0.4809, 0.5019, 0.6154], ["O", 0.6077, 0.1267, 0.7689], ["O", 0.8799, 0.6913, 0.6188], ["O", 0.1845, 0.6211, 0.7497], ["P", 0.3431, 0.4931, 0.6293], ["O", 0.6383, 0.1312, 0.9286], ["P", 0.325, 0.187, 0.8726], ["O", 0.2747, 0.5383, 0.7074], ["Al", 0.3802, 0.8009, 0.8693], ["O", 0.3815, 0.3476, 0.7084], ["O", 0.4314, 0.2011, 0.7861], ["P", 0.933, 0.0068, 0.9303], ["O", 0.7841, 0.9867, 0.9245], ["O", 0.0435, 0.3384, 0.8808], ["O", 0.4132, 0.2076, 0.8454], ["O", 0.9963, 0.4824, 0.6183], ["O", 0.6516, 0.8348, 0.9662], ["Al", 0.042, 0.7768, 0.6404], ["Al", 0.0148, 0.0222, 0.6856], ["O", 0.9048, 0.4365, 0.8393], ["P", 0.3231, 0.4905, 0.9541], ["O", 0.3359, 0.628, 0.6173], ["Al", 0.7271, 0.0511, 0.7663], ["O", 0.0096, 0.5242, 0.9669], ["O", 0.1792, 0.8533, 0.6151], ["O", 0.5435, 0.2801, 0.7386], ["O", 0.3078, 0.4819, 0.9229], ["O", 0.3299, 0.6309, 0.9669], ["O", 0.694, 0.329, 0.9647], ["O", 0.3444, 0.8306, 0.7836], ["O", 0.8829, 0.3605, 0.9267], ["O", 0.4611, 0.4925, 0.9655], ["Al", 0.8291, 0.9938, 0.6354], ["O", 0.9133, 0.6608, 0.71], ["P", 0.5187, 0.6013, 0.8163], ["P", 0.8308, 0.6905, 0.9322], ["O", 0.6763, 0.4059, 0.8159], ["O", 0.6717, 0.2965, 0.6166], ["O", 0.2961, 0.3157, 0.8771]]}, "definitions": "The barrier for holes is the channel's valence edge less the insulator's, and that for electrons is the insulator's conduction edge less the channel's. By our own rule, the glass's valence edge passes over one filled level for every 20 anions, which in oxides usually puts it 0.2 to 0.7 eV under the highest, and with nitrogen can put it further. Its conduction edge passes over up to as many empty levels that are spread over fewer than ten atoms.", "run_times": ["r²SCAN and HSE06 on the channel's crystal (8 atoms): 8 s on 16 vCPUs (Intel Xeon).", "melt, quench and vibrations of the glass with PET-MAD, 6 runs (114 atoms): 1,860 to 2,666 s each on 4 vCPUs (AMD EPYC, Intel Xeon).", "r²SCAN relaxation of the glass in the DFT code, 6 runs (114 atoms): 264 to 468 s each on 16 vCPUs (AMD EPYC, Intel Xeon).", "levels of the glass in the DFT code, once with HSE06 and twice with dielectric-dependent PBE0, 6 runs (114 atoms): 201 to 422 s each on 16 vCPUs (AMD EPYC).", "melt and quench of the insulator on the channel with PET-MAD, 10 runs (288 atoms): 722 to 8,036 s each on 16 vCPUs (AMD EPYC, Intel Xeon).", "r²SCAN relaxation of the stack in the DFT code, 10 runs (384 atoms): 205 to 614 s each on 16 vCPUs (AMD EPYC, Intel Xeon)."]}